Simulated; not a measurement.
{"formula": "ScCrO3", "space_group": "Pnma", "property": "a calculation that gave no result", "of": {"calculation": "magnetocrystalline anisotropy", "settings": {"functional": "r2SCAN", "self-consistent": false}}, "method": {"name": "magnetocrystalline anisotropy, for the crystal as relaxed in r²SCAN+U (U = 1 eV on Cr)", "program": "dft"}, "notes": ["The remaining notes are on the crystal's structure and ground state.", "In our tests on oxides, the gap in r²SCAN with a U missed measured ones by 0.5 eV on average, and was about as often too wide as too narrow.", "r²SCAN+U can choose the wrong magnetic order, or give one to a crystal that really has none."], "structure": {"cell": {"a": 5.359, "b": 7.403, "c": 5.025}, "sites": [["Sc", "4c", 0.0717, 0.25, 0.4749], ["Cr", "4a", 0, 0, 0], ["O", "4c", 0.4395, 0.25, 0.6387], ["O", "8d", 0.191, 0.57, 0.6846]], "relaxed_in": "r²SCAN+U (U = 1 eV on Cr)", "starting_structure": "a calculated one from the Materials Project"}, "ground_state": {"method": "r²SCAN+U", "program": "dft", "energy_above_hull_meV_per_atom": 23, "magnetic_order": "antiferromagnetic"}, "notes_on_the_results": {"notes": ["The anisotropy is not settled, since the spins' response to spin–orbit coupling comes out unstable. An unstable response may be the method's fault, or the calculated collinear order may be no minimum."]}, "run_times": {"this_calculation": ["r²SCAN single point with force-theorem magnetic anisotropy, stopped by an error, 3 runs (20 atoms, 54 k-points, spin-polarised): 31 to 58 s each on 16 vCPUs, summing to 2.4 min."]}}